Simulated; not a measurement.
{"step": "Ga–H + H on an anion → bare Ga + H₂, in a cell of charge +1", "site": "a dangling bond on Ga, backed by three N", "place": "0.6 Å into the GaN from interface 1, the Ga face, (0001), of GaN under Si₃N₄", "stack": "Si₃N₄ on the polar faces of GaN", "series": ["the step X–H + H on an anion → bare X + H₂, in a cell of charge +1 (X is the site's own atom), at the dangling bonds in a stack of Si₃N₄ on the polar faces of GaN", "X–H + H on an anion → bare X + H₂, in a cell of charge +1 (X is the site's own atom), at the dangling bond that H159 leaves in a stack of Si₃N₄ on the polar faces of Al₀.₂₅Ga₀.₇₅N, and in stacks of the same bonding, by the channel's share of Al"], "model": "The clean cell has 292 atoms and is 11.5 × 11.5 Å in the plane. It repeats 12 Å of GaN and 11 Å of amorphous Si₃N₄, with no vacuum. In the plane the GaN has r²SCAN's lattice constant (a = 3.184 Å). The film is one small network of about 3.0 g/cm³, which stands in for the glass. 10% of its atoms are H, which its band edges and permittivity leave out. Interface 1 has 13 Ga–N bonds to the film. Interface 2 has seven N–Si bonds to the film, with three threefold N atoms left unbonded to it. Both faces' bonding was chosen by counting electrons, to fill every bond and to offset the crystal's polarisation. In r²SCAN the highest filled level, which lies mostly on N in the film, is 0.4 eV over the channel's valence edge. The cell has one twofold N atom, five fourfold N atoms and one fivefold Si atom. The cell is one of 48 networks that were annealed by switching bonds under a model of springs, with 21 H atoms on chosen sorts of site. The learned potential PET-MAD relaxed the lowest, and r²SCAN chose among eight for a low energy, a clean gap, a small field in the channel and a usual density. The cell was aged until 47 anneals and pushes with PET-MAD proposed nothing that r²SCAN put 0.01 eV lower. r²SCAN then relaxed its atoms and its period. A real interface has many local structures, and this is only one.", "method": "Plane-wave PAW DFT in our DFT code, with waves that fade out about a cutoff of 510 eV and end at 561, the one k-point (¼, ¼, ¼) and 0.01 eV of Gaussian smearing. A model of springs sketched routes for this step, with its possible partners and the sides from which they meet. A learned potential followed those, and proposed 4 routes. The meta-GGA r²SCAN took a single point at each one's top, and relaxed the ends of the lowest 2, with all atoms free in a fixed lattice. It ran a climbing-image nudged elastic band of five inner images on 2 of them, and the one with about the lowest top is given, with a preference for the named bonds and for low ends. The screened hybrid HSE06 then relaxed that route's ends and band again. The values in the double range-separated hybrid HISS are single points on HSE06's structures. A charge's periodic images are removed by this study's own solution of Komsa and Pasquarello's model for layered dielectrics. A band edge is the bulk's in the same functional, lined up by the potential in its layer. Every functional's start, top and end were solved with a search for lower electronic states. This is one step at one site of one model, and another mechanism can be lower. The energies have no vibrations, tunnelling or temperature.", "known_errors": "Against 10 measured activation energies of H₂'s reaction with dangling bonds and of the H's loss, with zero-point terms, HSE06 was 0.35 eV off on average (16% of their size). That missed our marks, but beat predicting no change between like cases. The others' mean misses were: HISS 0.36 eV (17%), r²SCAN 0.39 eV (18%). At the Si and Ge of a channel, its barriers counted from H₂ in the gas were on average 0.33 eV too low (21%), and its energies to free an H atom 0.48 eV too high (18%). Some of the measured barriers count from H₂ dissolved in the oxide, which could move that first error by 0.1 eV (6%) either way. Those are all in Si, SiGe, SiC or SiO₂, and no other material's, passivant's or step's energy was checked. This stack's HSE06 barrier for holes from amorphous Si₃N₄ into GaN, at its (0001) face, is 0.10 eV (23%) over the median of 4 laboratories' measurements, which span 1.6 eV. This stack's HSE06 barrier for holes from GaN into amorphous Si₃N₄, at its (000-1) face, is 0.51 eV (11% of the latter layer's calculated gap) under the median of 2 laboratories' measurements. At the nitride's K centre (a dangling bond on Si with three N behind it), HSE06 had the neutral's spin on that Si, as measured, at 6 of 6 sites, and the measured negative U at 2 of 6 sites (with no value at 1). The mean of its two levels was 1.22 eV too low (27% of the gap). This is no independent check. In 162 cases drawn at random, a wider search from another seed found a top over 0.1 eV lower in r²SCAN for 11, by up to 1.05 eV (65% of its barrier). In 124 cases, VASP's r²SCAN barrier on the same structures differed by 0.01 eV on average (0.9%). A site alone was relaxed once from the clean stack's structure, with no search for lower forms. ", "conventions": "The reaction energy is the end's less the start's. Each is this route's own local minimum, with the reactants or the products side by side, and their lowest form can lie well under it. Atoms keep their numbers in the clean stack, but for added ones and the site's own H, which follow those, and z runs across the layers. Each near atom is given in one periodic image, so a bond may cross the cell's edge. An IAO charge is an atom's charge in our DFT code's intrinsic atomic orbitals. This thin cell's gap is wider than the bulk's, so it can hold a carrier on atoms that it would leave in a thick layer.", "bonds_in_HSE06": {"broken": ["Ga136–H293", "N280–H294"], "formed": ["H293–H294"]}, "barrier_eV": {"HSE06": 0.36, "HISS": 0.46, "r²SCAN": 0.27}, "reverse_barrier_eV": {"HSE06": 0.96, "HISS": 1.11, "r²SCAN": 0.91}, "reaction_energy_eV": {"HSE06": -0.6, "HISS": -0.65, "r²SCAN": -0.64}, "eV over the neutral dangling bond alone, H₂ in the gas and a hole at the valence edge of GaN": {"start": {"HSE06": -1.63, "HISS": -2.12, "r²SCAN": -0.97}, "top": {"HSE06": -1.27, "HISS": -1.66, "r²SCAN": -0.7}, "end": {"HSE06": -2.23, "HISS": -2.77, "r²SCAN": -1.61}}, "agreement_of_the_functionals": {"spread_of_the_barrier": "0.19 eV, or 53% of HSE06's barrier", "all_give_the_reaction_energy_one_sign": true}, "paths": {"HSE06": {"distance_along_it_angstrom": [0.0, 0.57, 1.1, 1.4, 1.65, 2.19, 2.34], "uncorrected_energy_eV": [0.0, 0.36, -0.12, -0.32, -0.47, -0.59, -0.59], "lengths_angstrom": {"Ga136–H293": [1.59, 1.78, 1.98, 2.05, 2.12, 2.25, 2.28], "N280–H294": [1.05, 1.38, 1.95, 2.2, 2.42, 2.77, 2.81], "H293–H294": [1.59, 1.01, 0.76, 0.75, 0.76, 0.76, 0.76]}}, "r²SCAN": {"distance_along_it_angstrom": [0.0, 0.53, 0.92, 1.29, 1.81, 2.21, 2.36], "uncorrected_energy_eV": [0.0, 0.27, -0.05, -0.3, -0.57, -0.63, -0.63], "lengths_angstrom": {"Ga136–H293": [1.59, 1.76, 1.91, 2.0, 2.15, 2.26, 2.28], "N280–H294": [1.06, 1.37, 1.81, 2.12, 2.55, 2.78, 2.83], "H293–H294": [1.58, 1.02, 0.78, 0.75, 0.76, 0.76, 0.76]}}}, "hydrogen's_vibrations_in_r²SCAN": {"moving_atoms_with_all_others_held": ["H293", "H294"], "harmonic_modes_per_cm": {"start": [672, 713, 1108, 1338, 1840, 2729], "top": ["859i", 718, 829, 1262, 1444, 1656], "end": [339, 374, 630, 755, 847, 3987]}, "zero_point_energy_to_add_eV": {"barrier": {"H": -0.154, "D": -0.109}, "reverse_barrier": {"H": -0.063, "D": -0.045}, "reaction_energy": {"H": -0.091, "D": -0.064}}}, "rates": {"about": "Estimates as (kT/h) exp(−barrier/kT), with any zero-point term above, and with no entropy or tunnelling. They are for atoms that already lie as at that end, so the supply of a reactant isn't in them. A barrier under 0.15 eV has none, nor has a path with no top between its ends, or an end that is held or that lies over a dip. The isotope ratio is from the harmonic partition functions of the modes above. An error of 0.1 eV is a factor of 18 at 125 °C, and of 6 at 400 °C.", "forward at 125 °C": {"log10_per_second": {"HSE06": 10.3, "HISS": 9.0}, "spread_in_decades": 1.3, "rate_over_that_with_D_for_every_moving_H": 3.9}, "forward at 400 °C": {"log10_per_second": {"HSE06": 11.6, "HISS": 10.9}, "spread_in_decades": 0.7, "rate_over_that_with_D_for_every_moving_H": 2.3}, "reverse at 125 °C": {"log10_per_second": {"HSE06": 1.6, "HISS": -0.3, "r²SCAN": 2.2}, "spread_in_decades": 2.5, "rate_over_that_with_D_for_every_moving_H": 2.6}, "reverse at 400 °C": {"log10_per_second": {"HSE06": 6.4, "HISS": 5.3, "r²SCAN": 6.8}, "spread_in_decades": 1.5, "rate_over_that_with_D_for_every_moving_H": 2.2}}, "electrons_in_HSE06": {"gap of GaN, eV": 3.21, "start": {"iao_charges": {"H293": -0.22, "H294": 0.31, "Ga136": 0.71, "N280": -0.91}}, "top": {"iao_charges": {"H293": -0.18, "H294": 0.22, "Ga136": 0.81, "N280": -0.97}, "localised orbitals over the valence edge of GaN": [{"eV": 4.22, "spin": "both", "filling": 0.0, "largest_shares": {"Ga136": 0.08, "H294": 0.06, "H293": 0.06, "N280": 0.04}}]}, "end": {"iao_charges": {"H293": 0.08, "H294": 0.01, "Ga136": 0.88, "N280": -1.1}}}, "ends_in_HSE06": {"start": [{"atom": "H293", "bonds_angstrom": {"Ga136": 1.592}}, {"atom": "H294", "bonds_angstrom": {"N280": 1.053}}, {"atom": "Ga136", "bonds_angstrom": {"H293": 1.592, "N129": 1.951, "N121": 1.954, "N122": 1.96}, "bond_angles_degrees": [102.9, 106.5, 110.4, 111.0, 112.2, 113.5]}, {"atom": "N280", "bonds_angstrom": {"H294": 1.053, "Si194": 1.758, "Si199": 1.817, "Si231": 1.854}, "bond_angles_degrees": [86.5, 90.5, 98.2, 107.2, 114.5, 138.3]}], "end": [{"atom": "H293", "bonds_angstrom": {"H294": 0.765}}, {"atom": "H294", "bonds_angstrom": {"H293": 0.765}}, {"atom": "Ga136", "bonds_angstrom": {"N121": 1.885, "N122": 1.891, "N129": 1.892}, "bond_angles_degrees": [117.6, 118.8, 119.3]}, {"atom": "N280", "bonds_angstrom": {"Si194": 1.683, "Si199": 1.724, "Si231": 1.741}, "bond_angles_degrees": [109.4, 112.6, 132.2]}]}, "near_atoms_in_HSE06_angstrom": {"start": {"H294": [-0.14, 0.12, 0.35], "H293": [0.74, -0.1, -0.96], "N280": [-0.65, 0.14, 1.27], "H186": [1.15, 1.07, 0.03], "Si231": [-2.21, 0.01, 0.28], "Si194": [0.55, -0.93, 1.98], "N185": [1.19, 1.76, 0.78], "H156": [-1.19, -2.17, 0.12], "Si199": [-0.22, 1.83, 1.78], "N266": [-2.0, 1.26, -0.83], "N291": [2.11, -0.9, 1.15], "N155": [-1.93, -1.69, -0.43], "Ga136": [0.92, 0.04, -2.53], "N242": [0.22, -2.52, 1.33], "H152": [0.57, 2.87, -0.38], "N129": [-0.84, -0.45, -3.22], "Si229": [1.92, -2.59, 0.91], "N169": [-1.69, 2.58, 1.38], "Ga150": [-1.34, -2.17, -2.53], "N278": [-3.72, -0.34, 0.92], "N122": [1.4, 1.85, -3.11], "N277": [0.4, -1.38, 3.64], "N121": [2.29, -1.25, -3.05], "Ga106": [2.28, -1.24, -5.07], "N91": [0.96, 0.04, -5.75]}, "top, those over 0.1 Å from the start": {"H294": [0.0, 0.0, 0.0], "H293": [0.48, -0.12, -0.87]}, "end, those over 0.1 Å from the start": {"H294": [0.34, -0.39, -0.96], "H293": [1.04, -0.56, -0.71], "N280": [-0.78, 0.14, 1.55], "H186": [1.05, 0.95, 0.17], "Si231": [-2.06, 0.02, 0.38], "Si199": [-0.29, 1.77, 1.83], "Ga136": [0.95, 0.03, -2.91]}}, "other_routes_in_r²SCAN": ["Its top lies 0.71 eV under the given one's, and in it N291–H293 also forms and H293–H294 doesn't change as named."], "run_times": ["r²SCAN relaxation in our DFT code (292 atoms): 60 s on 16 vCPUs (AMD EPYC).", "r²SCAN single point with a search for lower states in our DFT code, 5 runs (291 to 293 atoms): 124 to 346 s each on 16 vCPUs (AMD EPYC, AMD EPYC 9755, Intel Xeon, Intel Xeon 6975P-C).", "sketches of the reaction's routes from a model of springs: 6 s on 2 vCPUs (AMD EPYC).", "searches for saddles and their ends with a learned potential, and not DFT (293 atoms): 54 s on one shared H100.", "r²SCAN single point in our DFT code, 4 runs (293 atoms): 39 to 72 s each on 16 vCPUs (AMD EPYC, Intel Xeon).", "r²SCAN relaxation of a reaction's end in our DFT code, 5 runs (291 to 293 atoms): 141 to 359 s each on 16 vCPUs (AMD EPYC, Intel Xeon).", "r²SCAN elastic band in our DFT code, 2 runs (293 atoms): 1,946 to 3,249 s each on 16 vCPUs (Intel Xeon).", "HSE06 relaxation in our DFT code (292 atoms): 520 s on 16 vCPUs (AMD EPYC).", "HSE06 single point with a search for lower states in our DFT code, 2 runs (292 to 293 atoms): 599 to 2,184 s each on 32 vCPUs (AMD EPYC, Intel Xeon).", "HSE06 relaxation of a reaction's end in our DFT code, 2 runs (293 atoms): 393 to 458 s each on 16 vCPUs (Intel Xeon, Intel Xeon 6975P-C).", "HSE06 elastic band in our DFT code (293 atoms): 4,923 s on 32 vCPUs (AMD EPYC 9755).", "HSE06 single point with a search for lower states in our DFT code, 2 runs (293 atoms): 42 to 43 s each on one H100.", "HSE06 relaxation of a reaction's end in our DFT code (291 atoms): 27 s on one H200.", "HSE06 single point with a search for lower states in our DFT code (291 atoms): 52 s on one H200.", "HISS single point with a search for lower states in our DFT code, 4 runs (292 to 293 atoms): 620 to 1,990 s each on 32 vCPUs (AMD EPYC, Intel Xeon).", "HISS single point with a search for lower states in our DFT code (291 atoms): 50 s on one H200.", "r²SCAN displacements of hydrogen in our DFT code, 3 runs (293 atoms): 697 to 943 s each on 16 vCPUs (AMD EPYC 9755, Intel Xeon Platinum 8375C, Intel Xeon Platinum 8488C)."]}